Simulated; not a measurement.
{"formula": "SrCaLa2Co", "space_group": "P4/mmm", "property": "relaxed structure and formation energy", "method": {"name": "r²SCAN", "program": "dft", "known_error": "On alloys and other crystals with few anions or none in our tests, it missed measured formation enthalpies by 0.05 eV per atom and volumes by 1.5% on average. Its competing phases and elements may have used any of our builds. Put on one zero, their energies agreed within 0.13 meV per atom in nine of ten, but about one magnetic run in fifty ended in another state."}, "notes": ["A learned potential took the relaxation's first steps, and DFT finished it. No distortion of lower symmetry was looked for, except any that an order of spins or orbitals brings, so the crystal may be unstable against one.", "The hull is built from a list of measured and predicted phases of these elements, in the same method. Most of those were relaxed by a learned potential and then loosely by DFT, which in a few left the potential's cell as it was.", "In our tests the cohesive energies of 22 transition metals missed by 0.4 eV per atom on average, and a compound carries its elements' errors in proportion.", "The states at the Fermi level are averaged over about 0.1 eV.", "Our list of phases has no other structure of this formula, so none was compared.", "r²SCAN puts the magnetic metals Cr, Fe and Co too low in energy beside many of their compounds, so one that has been made can seem unstable, most of all where that element is among its competing phases. In our tests, the formation energies of CoSb, Co₂P, Zr₂Co, HfCo₂, FeGe, FeSi and Cr₃Si lay about 0.1 to 0.2 eV per atom above measured ones, but those of Pt's alloys with Cr or Fe (CrPt₃, FePt, FePt₃ and Fe₃Pt) lay about as far below."], "structure": {"cell": {"a": 5.436, "c": 6.02}, "sites": [["Sr", "1a", 0, 0, 0], ["Ca", "1c", 0.5, 0.5, 0], ["La", "2e", 0, 0.5, 0.5], ["Co", "1d", 0.5, 0.5, 0.5]], "relaxed_in": "r²SCAN", "before_relaxation": {"source": "a calculated one from the Alexandria database", "space_group": "P4/mmm", "cell": {"a": 5.466, "c": 5.966}, "sites": [["Sr", "1a", 0, 0, 0], ["Ca", "1c", 0.5, 0.5, 0], ["La", "2e", 0, 0.5, 0.5], ["Co", "1d", 0.5, 0.5, 0.5]]}}, "values": {"formation_energy_eV_per_atom": 0.054, "energy_above_hull_meV_per_atom": 93, "cohesive_energy_eV_per_atom": 3.24, "band_gap_eV": 0.0, "states_at_fermi_level_per_eV_per_atom": 0.8, "unenhanced_sommerfeld_coefficient_mJ_per_K2_per_mol_of_atoms": 1.88, "density_g_per_cm3": 4.34, "volume_Å3_per_atom": 35.58, "magnetic_order": "none", "dimensions_of_bonding": 3, "is_polar": false, "nearest_neighbours_Å": {"La–Co": 2.72, "Ca–Co": 3.01, "Sr–Ca": 3.84}, "neighbours": {"Sr": "4 Ca at 3.84 Å and 8 La at 4.06 Å [cuboctahedron]", "Ca": "2 Co at 3.01 Å (180° apart) and 4 Sr at 3.84 Å", "La": "2 Co at 2.72 Å (180° apart), 4 La at 3.84 Å, 4 Sr at 4.06 Å and 4 Ca at 4.06 Å", "Co": "4 La at 2.72 Å and 2 Ca at 3.01 Å"}, "lowest_mixture_of_other_formulas": [{"formula": "La4Co", "space_group": "I4_1/amd", "share_of_atoms": 0.333, "formation_energy_eV_per_atom": -0.05, "structure_is_from": "Alexandria"}, {"formula": "Sr2Ca", "space_group": "P-3m1", "share_of_atoms": 0.3, "formation_energy_eV_per_atom": -0.01, "structure_is_from": "our own calculations"}, {"formula": "LaCo", "space_group": "P6_3/mmc", "share_of_atoms": 0.267, "formation_energy_eV_per_atom": -0.07, "structure_is_from": "our own calculations"}, {"formula": "Ca", "share_of_atoms": 0.1}], "energy_above_that_mixture_meV_per_atom": 93}, "notes_on_the_results": {"notes": ["The formation energy is relative to fcc Sr (ferromagnetic in r²SCAN, unlike the real metal; the moments lower that metal by about 8 meV per Sr atom), fcc Ca, double hcp La and ferromagnetic fcc Co (lower in r²SCAN than its usual form).", "No lower state came from starting with parallel or opposed spins."]}, "run_times": {"relaxation_and_ground_state": ["The learned potential PET-OMat, first guess at the structure, which DFT may not use (5 atoms): 11 s on 4 vCPUs (AMD EPYC).", "r²SCAN single point, 16 runs: from 10 s (5 atoms, 54 k-points, spin-polarised) to 46 s (10 atoms, 5×5×5 k-mesh, spin-polarised, light settings) on 4 vCPUs (AMD EPYC), summing to 6.3 min.", "r²SCAN single point (20 atoms, 64 k-points, spin-polarised, light settings): 22 s on 16 vCPUs (AMD EPYC).", "r²SCAN relaxation, 2 runs (5 atoms): 14 s (200 k-points, 5 steps) and 19 s (490 k-points, 4 steps) on 4 vCPUs (AMD EPYC).", "r²SCAN relaxation, 2 runs: 11 s (5 atoms, 500 k-points, 4 steps) and 36 s (10 atoms, 250 k-points, spin-polarised, 5 steps) on 16 vCPUs (AMD EPYC).", "r²SCAN single point with band energies (5 atoms, 250 k-points, bands at 138 k-points): 19 s on 4 vCPUs (AMD EPYC).", "Together these used 48 vCPU-minutes."]}}